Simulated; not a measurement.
{"formula": "Ba7Fe6S14", "space_group": "C2/c", "property": "band gap", "method": {"name": "HSE06, without phonons or spin–orbit coupling", "program": "dft", "known_error": "In our tests on 44 magnetic insulators of 3d metals, HSE06 missed the measured gap, mostly an edge of absorption, by 0.7 eV on average, and was usually too wide."}, "notes": ["Whether the gap is direct is judged in the zone of the magnetic cell, which is twice as large as the crystal's primitive cell and folds its bands.", "HSE06 can open a false gap in a magnetic chalcogenide, pnictide or intermetallic compound of V, Cr, Fe, Co or Ni that is really a metal, or make a real gap far too wide: in one of our tests three times the measured one.", "Excitations within a partly filled d shell can absorb light far below this gap.", "The remaining notes are on the crystal's structure and ground state.", "r²SCAN+rVV10 can choose the wrong magnetic order, or give one to a crystal that really has none."], "structure": {"cell": {"a": 25.46, "b": 8.203, "c": 14.877, "beta": 118.49}, "sites": [["Ba", "4e", 0, 0.1757, 0.25], ["Ba", "8f", 0.0093, 0.2872, 0.5755], ["Ba", "8f", 0.1735, 0.0392, 0.233], ["Ba", "8f", 0.1823, 0.4706, 0.8735], ["Fe", "8f", 0.1361, 0.2346, 0.515], ["Fe", "8f", 0.1372, 0.0741, 0.9511], ["Fe", "8f", 0.14, 0.4521, 0.0877], ["S", "8f", 0.0702, 0.0299, 0.4998], ["S", "8f", 0.0758, 0.4455, 0.4247], ["S", "8f", 0.0853, 0.1583, 0.7892], ["S", "8f", 0.0874, 0.3577, 0.1649], ["S", "8f", 0.1933, 0.1394, 0.4468], ["S", "8f", 0.1942, 0.3233, 0.6796], ["S", "8f", 0.1987, 0.2611, 0.0678]], "relaxed_in": "r²SCAN+rVV10", "starting_structure": "a measured one from the Crystallography Open Database"}, "values": {"band_gap_eV": 2.5, "gap_type": "direct", "least_direct_gap_eV": 2.5}, "ground_state": {"method": "r²SCAN+rVV10", "program": "dft", "energy_above_hull_meV_per_atom": 0, "band_gap_eV": 1.13, "magnetic_order": "antiferromagnetic"}, "run_times": {"this_property": ["HSE06 single point with band energies (108 atoms, 2 k-points, bands at 2 k-points, spin-polarised): 5.3 min on 32 vCPUs (AMD EPYC)."]}}